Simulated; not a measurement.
{"formula": "WO3", "space_group": "P6_3cm", "property": "band gap", "method": {"name": "HSE06, without phonons or spin–orbit coupling, but for the values that name the coupling", "program": "dft", "known_error": "In our tests on 25 oxides of early transition metals to which it gave 2 to 4 eV, HSE06 missed the measured gap, mostly an edge of absorption, by 0.4 eV on average, and was usually too wide."}, "notes": ["The change that spin–orbit coupling makes to the gap is from HSE06 made self-consistent with it.", "Coordinates of k are in the reciprocal axes of the conventional cell."], "caution": "The crystal's structure or ground state is in some doubt; see the notes after the results.", "structure": {"cell": {"a": 7.385, "c": 7.674}, "sites": [["W", "6c", 0.471, 0, 0], ["O", "6c", 0.4969, 0, 0.2303], ["O", "12d", 0.2086, 0.4253, 0.4775]], "relaxed_in": "r²SCAN", "starting_structure": "a calculated one from the Materials Project"}, "values": {"band_gap_eV": 3.31, "gap_type": "direct", "valence_top_at": "Γ", "conduction_bottom_at": "Γ", "least_direct_gap_eV": 3.31, "band_gap_with_spin_orbit_eV": 3.17, "gap_type_with_spin_orbit": "indirect, but nearly direct", "least_direct_gap_with_spin_orbit_eV": 3.19}, "measured": ["Measured on WO3 (P21/c): band gap 2.7 eV (n-type).", "Measured on WO3 (P21/c): band gap 2.8 eV (approximate).", "Measured on WO3 (P21/c): band gap 2.8 eV (n-type).", "Measured on WO3 (P21/c): smallest direct gap 3.5 eV (direct optical gap, photoelectrochemical)."], "ground_state": {"method": "r²SCAN", "program": "dft", "energy_above_hull_meV_per_atom": 11, "band_gap_eV": 2.4, "band_gap_with_spin_orbit_eV": 2.25, "magnetic_order": "none"}, "notes_on_the_results": {"notes": ["The conduction bands are as low at a point near k = (0.11, 0, 0), to within 0.01 eV.", "The remaining notes are on the crystal's structure and ground state.", "The crystal lies 11 meV per atom above another structure of this formula, a measured one (COD 2106293) in space group P-1."]}, "run_times": {"this_property": ["HSE06 single point with band energies, 2 runs (24 atoms, 3×3×3 k-mesh, bands at 2 k-points): 25 to 33 s each on 16 vCPUs (AMD EPYC).", "HSE06+SOC single point with band energies (24 atoms, 3×3×3 k-mesh, bands at 2 k-points): 4.5 min on 16 vCPUs (AMD EPYC).", "Together these used 87 vCPU-minutes."]}}